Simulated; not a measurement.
{"formula": "Hf3Ge2", "space_group": "P4/mbm", "property": "dilute substitutional solute", "of": {"solute": "As"}, "method": {"name": "r²SCAN supercell, relaxed in a fixed cell and corrected for its strain", "program": "dft", "known_error": "In pure non-magnetic metals, plain r²SCAN missed 22 measured heats of solution by 0.13 eV on average and up to 0.5, 32 changes of volume by 0.6 Å³ and up to 3.8, with transition metals' the worst, and 18 bindings with a vacancy by 0.07 eV and up to 0.2, and all three heats at saturation were 0.3 to 0.7 eV too high; no compound was checked."}, "notes": ["One atom of As took the place of one of Ge or Hf in a supercell of 60 atoms that repeats every 10.1 Å, and the atoms were relaxed in the fixed cell. Each of three unlike sites was calculated.", "An element's sites are numbered in the order in which the structure lists them.", "The values leave out spin–orbit coupling."], "structure": {"cell": {"a": 7.115, "c": 3.703}, "sites": [["Hf", "2a", 0, 0, 0], ["Hf", "4h", 0.1698, 0.6698, 0.5], ["Ge", "4g", 0.3692, 0.8692, 0]], "relaxed_in": "r²SCAN", "starting_structure": "a calculated one from the Materials Project"}, "values": {"replaces": "Ge", "heat_of_solution_from_its_element_eV": -1.75, "chemical_potential_of_the_replaced_atom_for_that_heat_from_its_element_eV": -1.13, "heat_of_solution_at_saturation_eV": 0.04, "change_of_volume_Å3_per_solute_atom": -0.6}, "ground_state": {"method": "r²SCAN", "program": "dft", "energy_above_hull_meV_per_atom": 0, "magnetic_order": "none"}, "notes_on_the_results": {"notes": ["Its heat of solution on Ge is −1.75 eV, counted from black As (space group Cmce, not its usual form), so dissolving it gives off heat. That is for the growth of the host that favours the solute most, with a chemical potential, counted from the element at 0 K, of −1.13 eV for Ge, in equilibrium with solid Hf₂Ge from the Materials Project. The heat would be 0.88 eV on Hf1 and 2.12 eV on Hf2, in the growth that favours each. So those differences needn't be site preferences. The As prefers the site of Ge to that of Hf1 by 2.84 eV where the host is grown poorest in Ge, and the site of Ge to that of Hf1 by 2.32 eV where it is poorest in Hf. At saturation the heat on Ge is 0.04 eV, with chemical potentials, counted from the elements at 0 K, of −1.79 eV for As and −1.13 eV for Ge, in equilibrium with solid HfAs from the Materials Project and solid Hf₂Ge from the Materials Project. The higher the heat at saturation, the less dissolves.", "With the As on Ge, relaxing moves the nearest atoms: 1 Ge by 0.05 Å outwards; 8 Hf by under 0.01 Å on average. The As ends 0.03 Å off the site, and as nearest neighbours has 8 Hf at 2.72 to 2.84 Å and 1 Ge at 2.72 Å. By the cell's stress and the host's bulk modulus, each atom of As would shrink the crystal by 0.6 Å³, or 3% of a mean atom's volume. This state has no moments, and no run started with one on the solute.", "On Hf1 the As would change the volume by +5.3 Å³, ends 1.46 Å off the site, and has 5 Hf at 2.58 to 2.66 Å. On Hf2 it would change the volume by +3.1 Å³, ends 0.79 Å off the site, and has 2 Ge at 2.44 Å.", "No site between the atoms was calculated. Each cell was relaxed again after the As had been pushed 0.3 Å off its place, so that no symmetry could hold it. That lowered the cell's energy by 1.16 eV for the lone As on Hf1, and the results above are for that form. A lower form may still have been missed. Zero-point motion and the entropy of vibrations are left out."]}, "run_times": {"this_property": ["Choice of a supercell: 2 s on 16 vCPUs (AMD EPYC).", "r²SCAN single point, 3 runs (10 atoms, 768 k-points): 25 to 27 s each on 4 vCPUs (AMD EPYC), summing to 78 s.", "r²SCAN single point, 4 runs (60 atoms, 128 k-points): 2.3 to 11 min each on 16 vCPUs (AMD EPYC), summing to 24 min.", "r²SCAN relaxation in a fixed cell, 10 runs (60 atoms, 3×3×3 k-mesh): from 50 s (4 steps) to 12 min (13 steps) on 16 vCPUs (AMD EPYC), summing to 37 min.", "Together these used 17 vCPU-hours.", "Its runs, timed or not, include those on the perfect crystal, but not any shared ones behind its elements' energies and its competing phases."]}}